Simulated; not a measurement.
{"formula": "MgPdZn", "space_group": "Cmcm", "property": "relaxed structure and formation energy", "method": {"name": "r²SCAN", "program": "dft", "known_error": "On alloys and other crystals with few anions or none in our tests, it missed measured formation enthalpies by 0.05 eV per atom and volumes by 1.5% on average. Its competing phases and elements may have used any of our builds. Put on one zero, their energies agreed within 0.13 meV per atom in nine of ten, but about one magnetic run in fifty ended in another state."}, "notes": ["A learned potential took the relaxation's first steps, and DFT finished it. No distortion of lower symmetry was looked for, except any that an order of spins or orbitals brings, so the crystal may be unstable against one.", "The hull is built from a list of measured and predicted phases of these elements, in the same method. Most of those were relaxed by a learned potential and then loosely by DFT, which in a few left the potential's cell as it was.", "In our tests the cohesive energies of 22 transition metals missed by 0.4 eV per atom on average, and a compound carries its elements' errors in proportion.", "The states at the Fermi level are averaged over about 0.1 eV.", "The formation energy is relative to hcp Mg, fcc Pd (ferromagnetic in r²SCAN, unlike the real metal; the moments lower that metal by about 10 meV per Pd atom) and hcp Zn."], "caution": "Some of these results are doubtful; see the notes after them.", "structure": {"cell": {"a": 3.575, "b": 12.574, "c": 4.064}, "sites": [["Mg", "4c", 0, 0.0812, 0.25], ["Pd", "4c", 0, 0.406, 0.25], ["Zn", "4c", 0, 0.7505, 0.25]], "relaxed_in": "r²SCAN", "before_relaxation": {"source": "a calculated one from the Alexandria database", "space_group": "Cmcm", "cell": {"a": 3.661, "b": 12.62, "c": 4.079}, "sites": [["Mg", "4c", 0, 0.0809, 0.25], ["Pd", "4c", 0, 0.4065, 0.25], ["Zn", "4c", 0, 0.7501, 0.25]]}}, "values": {"formation_energy_eV_per_atom": -0.526, "energy_above_hull_meV_per_atom": 21, "cohesive_energy_eV_per_atom": 2.95, "band_gap_eV": 0.0, "states_at_fermi_level_per_eV_per_atom": 0.24, "unenhanced_sommerfeld_coefficient_mJ_per_K2_per_mol_of_atoms": 0.57, "density_g_per_cm3": 7.13, "volume_Å3_per_atom": 15.22, "magnetic_order": "none", "dimensions_of_bonding": 3, "is_polar": false, "nearest_neighbours_Å": {"Pd–Zn": 2.65, "Mg–Pd": 2.71}, "neighbours": {"Mg": "6 Pd (4 at 2.71 and 2 at 2.84 Å), 4 Zn (2 at 2.78 and 2 at 2.93 Å) and 2 Mg at 2.88 Å [cuboctahedron]", "Pd": "4 Zn (2 at 2.65 and 2 at 2.83 Å), 6 Mg (4 at 2.71 and 2 at 2.84 Å) and 2 Pd at 3.12 Å", "Zn": "4 Pd (2 at 2.65 and 2 at 2.83 Å), 4 Zn at 2.71 Å and 4 Mg (2 at 2.78 and 2 at 2.93 Å) [cuboctahedron]"}, "lowest_mixture_of_other_formulas": [{"formula": "Mg2PdZn3", "space_group": "R-3m", "share_of_atoms": 0.5, "formation_energy_eV_per_atom": -0.409, "structure_is_from": "Alexandria"}, {"formula": "MgPd2Zn", "space_group": "P4/mmm", "share_of_atoms": 0.333, "formation_energy_eV_per_atom": -0.67, "structure_is_from": "OQMD"}, {"formula": "MgPd", "space_group": "Pm-3m", "share_of_atoms": 0.167, "formation_energy_eV_per_atom": -0.717, "structure_is_from": "the Materials Project"}], "energy_above_that_mixture_meV_per_atom": 21}, "notes_on_the_results": {"notes": ["Learned potentials relaxed some other structures of this formula and put them higher, and DFT didn't calculate them, so one may still be lower. The nearest is in space group Pnma, and is estimated to lie about 25 meV per atom higher.", "The relaxed crystal is itself among the listed phases, one from Alexandria.", "No lower state came from starting with parallel spins."]}, "run_times": {"relaxation_and_ground_state": ["The learned potential PET-MAD, first guess at the structure, which DFT may not use (6 atoms): 10 s on 4 vCPUs (Intel Xeon).", "r²SCAN single point, 5 runs (6 atoms): from 8 s (400 k-points, light settings) to 15 s (972 k-points) on 4 vCPUs (AMD EPYC), summing to 56 s.", "r²SCAN relaxation (6 atoms, 450 k-points, 6 steps): 19 s on 4 vCPUs (AMD EPYC).", "r²SCAN relaxation (6 atoms, 972 k-points, 4 steps): 9 s on 16 vCPUs (AMD EPYC).", "r²SCAN single point with band energies (6 atoms, 480 k-points, bands at 369 k-points): 8 s on 16 vCPUs (AMD EPYC).", "Together these used 10 vCPU-minutes."]}}